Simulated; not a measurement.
{"formula": "Co3AlC", "space_group": "Pm-3m", "property": "electric field gradients and quadrupole couplings", "method": {"name": "r²SCAN", "program": "dft", "known_error": "In our tests on 74 crystals, none a known magnet or with a U, 83 quadrupole couplings lay typically 10% from the measured ones, but small ones can be far off, and in four salts with nearly degenerate d orbitals Fe's Mössbauer splittings were mostly 1.6 to 3 times too large."}, "notes": ["The gradients are for atoms at rest. Vzz is the tensor's principal value of largest size. A coupling is the size of eQVzz/h, for the isotope's tabulated quadrupole moment Q (Stone, IAEA, INDC(NDS)-0833, 2021).", "The gradients are those of the magnetic state, whose order, uneven filling of the orbitals or slight distortion can give a site a gradient or an asymmetry that the structure's symmetry forbids. Where it makes a site's atoms differ, the largest is given. An NQR line leaves out the hyperfine field of that order, which would split it.", "The remaining notes are on the crystal's structure and ground state.", "r²SCAN puts the magnetic metals Cr, Fe and Co too low in energy beside many of their compounds, so one that has been made can seem unstable, most of all where that element is among its competing phases.", "r²SCAN can give a metal moments that are too large, or that the real one lacks, and can choose the wrong order."], "structure": {"cell": {"a": 3.718}, "sites": [["Co", "3c", 0, 0.5, 0.5], ["Al", "1a", 0, 0, 0], ["C", "1b", 0.5, 0.5, 0.5]], "relaxed_in": "r²SCAN", "starting_structure": "a calculated one from the Materials Project"}, "values": {"sites": {"Co": {"Vzz_1e21_V_per_m2": -2.7, "asymmetry": 0.0, "Vzz_axis": "along ⟨100⟩ (towards a neighbouring C)", "isotope": "59Co", "quadrupole_coupling_size_MHz": 27.4, "highest_NQR_line_MHz": 5.87}, "Al": {"Vzz_1e21_V_per_m2": 0.0}, "C": {"Vzz_1e21_V_per_m2": 0.0}}}, "ground_state": {"method": "r²SCAN", "program": "dft", "energy_above_hull_meV_per_atom": 112, "magnetic_order": "ferromagnetic"}, "notes_on_the_results": {"notes": ["Among the atoms of Co, Vzz lies along 3 different directions.", "By Löwdin's projections, Co's d orbitals hold 7.85 electrons, and dxy + dx²−y² − (dxz + dyz)/2 − dz² is +0.33, with z along the axis of Vzz. These counts move charge from anions to cations, so they compare only between sites with like neighbours, and to about 0.03 electron. A positive imbalance makes Vzz more positive, but uneven p orbitals, which aren't counted, often outweigh it."]}, "run_times": {"this_property": ["r²SCAN single point with electric field gradients, 2 runs (5 atoms, spin-polarised): 25 s (3,456 k-points) and 69 s (8,788 k-points) on 4 vCPUs (AMD EPYC).", "r²SCAN single point (5 atoms, 2,048 k-points, spin-polarised): 28 s on 4 vCPUs (AMD EPYC).", "Together these used 8.1 vCPU-minutes."]}}